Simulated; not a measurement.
{"property": "core-level binding energies and their shifts (XPS)", "surface": "bare cubic TaN(100), distorted", "species": "SnCl4 (tin tetrachloride), after a reaction on the surface. It is split into Cl2Sn (bonded to the surface's Ta) and 2 × Cl (bonded to the surface's Ta). Within the adsorbate 2 Sn–Cl bonds opened.", "structure_from": "r²SCAN+rVV10 in our DFT code relaxed it, after a search with a learned potential. That search was for the whole adsorbate and met this product on the way, so other products may lie lower, and the barrier to it wasn't calculated. In that functional it lies at -7.15 eV from the clean slab and the free adsorbate.", "series": ["Core levels of the products of the adsorption of the compounds MCl4 on bare cubic TaN(100), distorted, changing the central atom M"], "slab": "The slab was cut from the bulk crystal, with 3 atomic layers. The lowest is held at the bulk's places. The best arrangements from annealing with the learned potential PET-MAD-S were at most 0.01 eV lower in DFT. Here its cell has 48 Ta, 48 N, Sn and 4 Cl in all, on 1.54 nm², which makes 0.65 of the added species per nm². Real cubic TaN has vacancies. This perfect, thin slab distorts, which lifts one top N in four and lowers the energy by about 0.17 eV for each top Ta. That pattern is this cell's, not a measured one, and an adsorbate can change it. The clean face is metastable, as a rearranged form of a slab of 64 atoms lies about 0.9 eV lower in r²SCAN+rVV10.", "definition": "A binding energy is the energy that takes one electron out of that atom's core shell, with the other electrons relaxed and the nuclei held, as in the main line of an X-ray photoelectron spectrum (XPS). It counts from the Fermi level. For a shift from a gas, the clean face's work function is added. A shift is this line less the other, so that a positive one is a higher binding energy. Its initial-state part is the change in the depth of the shell's Kohn–Sham level without a hole, and its final-state part is the rest, which is negative where the hole is better screened. Satellites, multiplets and vibrations are left out.", "method": "Plane-wave PAW DFT in VASP 6.6.1, in r²SCAN, RPBE and PBEsol, all on that one structure, with a cutoff of 450 eV, real-space projectors, Gaussian smearing of 0.15 eV, a Γ-centred 3×3 mesh, and the Coulomb kernel cut off across the vacuum. The PAW files are Ta_pv, N_GW, Sn_d and Cl_GW. Each energy is the difference of two self-consistent total energies, with and without the hole (ΔSCF). The hole is spherical and has no spin, and the rest of the core is frozen. The runs have no spin. The electron goes to the Fermi level. Our own classical correction, for a charge and its mirror image with the calculated dipole, takes out the repulsion of the hole's periodic images. Charges are Bader's, from critic2, and count the hole's own. They're only a rough guide to a shift, since a hole makes its atom's basin swell, and the border between two atoms of one element moves easily. So a species' gain of Bader electrons overstates what the hole draws from the slab, most of all where its atom is bonded to the surface. A bond here is a distance within about 0.4 Å of the sum of two covalent radii.", "scale": "The calculation gives only differences, so each functional is made to match one measured line of each element, which no shift depends on: Sn 3d5/2 at 484.9 eV from the Fermi level in white tin (as given by the X-Ray Data Booklet); Cl 2p3/2 at 207.39 eV in HCl gas (as given by Beach, 1985); Ta 4f7/2 at 21.6 eV from the Fermi level in tantalum (as given by the X-Ray Data Booklet); N 1s at 405.52 eV in NH3 gas (as given by Jana and Herbert, 2023).", "known_errors": "Our lab check was on faces of metals, clean and with atoms or small molecules. r²SCAN missed 19 measured shifts of the substrate's own top atoms by 0.07 eV on average, or 20% of their mean size (RPBE by 0.06 eV and PBEsol by 0.06 eV), and by 0.1 at most, and had the right sign in 15 of the 15 of 0.2 eV or more. It missed 34 binding energies by 0.20 eV on average, or 0.05% (RPBE by 0.26 eV and PBEsol by 0.27 eV), and by 0.7 at most. In a change of those from one species or surface to another it missed by 0.29 eV, or 23% of the changes' mean size. That met our own marks. It had no case like this one, with such a species on this sort of substrate, so these values' errors may be larger. The scale of Sn and Ta is set in a metallic crystal, and carries over to other materials less well. On such scales r²SCAN's binding energies of gases were off from measurements by -0.1 to +0.1 eV for Sn, -1.2 to -0.3 eV for Ti, -1.1 to -0.3 eV for Cr, +0.3 to +0.4 eV for Fe and +0.2 to +0.9 eV for Co (at most 0.3%), and no other element was tested. A distance between such a line and another element's has that error too, and shifts between like compounds should be surer. On the molecules by which we chose the PAW files, r²SCAN's shifts differed on average from those of all-electron PySCF, whose whole core relaxes, by 0.03 eV for Sn (1%; 5 molecules; 0.17 eV in the final-state part alone), 0.09 eV for Cl (3%; 7 molecules; 0.03 eV in the final-state part alone), 0.19 eV for Ta (6%; 3 molecules; 0.07 eV in the final-state part alone) and 0.04 eV for N (1%; 8 molecules; 0.02 eV in the final-state part alone). In tests on Al, Cu or Ru, a line moved by 0.02 eV on average and 0.07 at most with the holes twice as far apart, at the same coverage (6 holes, in PBEsol); by 0.01 eV on average and 0.02 at most with a finer k-mesh (6 holes, in PBEsol); by 0.04 eV on average and 0.14 at most with a cutoff of 600 eV and exact projectors (6 holes, in r²SCAN). At the top of a tall species the holes' distance moved one by 0.11 eV. No thicker slab of a metal was tested. No shift of a surface species from a free molecule was checked against measurements, and such a one also has the error of the face's vacuum level. The lines are for this coverage, and include the field of the species in the other cells. In three PBEsol tests outside metals, a quarter of the coverage moved a line by 0.14 to 0.37 eV, or 14 to 27% of the species' change to the vacuum level. A line also depends on its structure: bonds 0.02 Å shorter moved one molecule's Hf 4f by 0.22 eV.", "substrate": {"about": "Its own lines are of a hole in a supercell of 128 atoms of the bulk crystal, at the slab's calculated lattice. The scales' crystals have lattices of their own, so even a pure metal's line can differ a little from the one that sets its scale.", "doubt": "Ta's levels in the clean slab's middle lie 0.8 eV higher than the bulk's, from the Fermi level in r²SCAN. So the slab is probably too thin, or too distorted, and its lines and shifts may be off by as much.", "binding_energy_eV": {"Ta 4f7/2": {"r²SCAN": 24.02, "RPBE": 23.92, "PBEsol": 23.89}, "N 1s": {"r²SCAN": 398.42, "RPBE": 398.45, "PBEsol": 398.64}}, "clean_face's_work_function_eV": {"r²SCAN": 3.28, "RPBE": 3.18, "PBEsol": 3.49}, "work_function_with_the_species_in_r²SCAN_eV": 4.43}, "lines": [{"line": "Sn 3d5/2", "atom": "Sn1", "which_is": "Sn in ClSn, bonded to Cl, and to Ta of the surface", "atoms_like_it_with_itself": 1, "bond_lengths_ang": {"Cl": [2.79], "surface Ta": [2.91]}, "height_over_the_clean_face's_outermost_heavy_atom_ang": 2.3, "binding_energy_eV": {"r²SCAN": 485.67, "RPBE": 485.56, "PBEsol": 485.5}, "shifts": [{"from": "free SnCl4's Sn bonded to 4 Cl", "eV": {"r²SCAN": -6.05, "RPBE": -5.93, "PBEsol": -5.73}, "initial-state_part_in_r²SCAN_eV": -3.31, "final-state_part_in_r²SCAN_eV": -2.74}], "in_r²SCAN": {"bader_charge_without_and_with_the_hole_e": [0.64, 0.57], "species'_gain_of_bader_electrons_with_the_hole": 0.97, "correction_for_the_hole's_images_already_included_eV": 0.0}}, {"line": "Cl 2p3/2", "atom": "Cl2", "which_is": "Cl, bonded to Ta of the surface", "atoms_like_it_with_itself": 3, "bond_lengths_ang": {"surface Ta": [2.43]}, "height_over_the_clean_face's_outermost_heavy_atom_ang": 1.9, "binding_energy_eV": {"r²SCAN": 198.55, "RPBE": 198.57, "PBEsol": 198.55}, "shifts": [{"from": "free SnCl4's Cl bonded to Sn", "eV": {"r²SCAN": -4.45, "RPBE": -4.41, "PBEsol": -4.22}, "initial-state_part_in_r²SCAN_eV": -2.2, "final-state_part_in_r²SCAN_eV": -2.25}], "in_r²SCAN": {"bader_charge_without_and_with_the_hole_e": [-0.66, -0.01], "species'_gain_of_bader_electrons_with_the_hole": 0.52, "range_of_the_like_atoms'_initial-state_shifts_from_this_one_eV": [-0.13, 0.18], "correction_for_the_hole's_images_already_included_eV": -0.01}}, {"line": "Cl 2p3/2", "atom": "Cl3", "which_is": "Cl in ClSn, bonded to Sn, and to Ta of the surface", "atoms_like_it_with_itself": 1, "bond_lengths_ang": {"Sn": [2.79], "surface Ta": [2.48]}, "height_over_the_clean_face's_outermost_heavy_atom_ang": 1.9, "binding_energy_eV": {"r²SCAN": 198.84, "RPBE": 198.86, "PBEsol": 198.84}, "shifts": [{"from": "free SnCl4's Cl bonded to Sn", "eV": {"r²SCAN": -4.15, "RPBE": -4.12, "PBEsol": -3.93}, "initial-state_part_in_r²SCAN_eV": -1.85, "final-state_part_in_r²SCAN_eV": -2.3}], "in_r²SCAN": {"bader_charge_without_and_with_the_hole_e": [-0.66, -0.03], "species'_gain_of_bader_electrons_with_the_hole": 0.55, "correction_for_the_hole's_images_already_included_eV": -0.01}}, {"line": "Ta 4f7/2", "atom": "Ta4", "which_is": "surface Ta bonded to 5 N, and to Cl of the species", "atoms_like_it_with_itself": 4, "bond_lengths_ang": {"N": [2.19, 2.21, 2.23, 2.24, 2.28], "species Cl": [2.48]}, "height_over_the_clean_face's_outermost_heavy_atom_ang": -0.6, "binding_energy_eV": {"r²SCAN": 24.06, "RPBE": 23.9, "PBEsol": 23.86}, "shifts": [{"from": "the substrate's own line", "eV": {"r²SCAN": 0.04, "RPBE": -0.01, "PBEsol": -0.03}, "initial-state_part_in_r²SCAN_eV": -0.03, "final-state_part_in_r²SCAN_eV": 0.07}], "in_r²SCAN": {"bader_charge_without_and_with_the_hole_e": [1.98, 1.47], "range_of_the_like_atoms'_initial-state_shifts_from_this_one_eV": [0.0, 0.14], "correction_for_the_hole's_images_already_included_eV": 0.0}}, {"line": "Ta 4f7/2", "atom": "Ta5", "which_is": "surface Ta bonded to 5 N, and to Sn of the species", "atoms_like_it_with_itself": 1, "bond_lengths_ang": {"N": [2.18, 2.18, 2.23, 2.28, 2.29], "species Sn": [2.91]}, "height_over_the_clean_face's_outermost_heavy_atom_ang": -0.6, "binding_energy_eV": {"r²SCAN": 23.47, "RPBE": 23.33, "PBEsol": 23.3}, "shifts": [{"from": "the substrate's own line", "eV": {"r²SCAN": -0.55, "RPBE": -0.59, "PBEsol": -0.6}, "initial-state_part_in_r²SCAN_eV": -0.68, "final-state_part_in_r²SCAN_eV": 0.13}], "in_r²SCAN": {"bader_charge_without_and_with_the_hole_e": [1.66, 1.12], "correction_for_the_hole's_images_already_included_eV": 0.0}}], "agreement_of_the_functionals": {"shifts_whose_sign_they_agree_on": 4, "shifts_whose_sign_they_disagree_on": 0, "other_shifts_within_0.1_eV_of_zero_in_one_or_more": 1, "their_mean_span": "0.18 eV, or 6% of the shifts' mean size"}, "clean_face's_top_atoms'_binding_energies_in_r²SCAN_eV": ["Ta bonded to 5 N, 0.7 Å deep: 23.85"], "structure": {"about": "In Å, with z along the outward normal. The atoms with lines are numbered, and the rest of the species and the slab's nearest atoms follow.", "cell_ang": [[12.409, 0.0, 0.0], [0.0, 12.409, 0.0], [0.0, 0.0, 18.0]], "atoms": ["Sn1 0.00 0.00 0.00", "Cl2 0.00 3.14 -0.41", "Cl3 -2.76 0.13 -0.39", "Ta4 -3.05 0.15 -2.85", "Ta5 0.20 0.01 -2.90", "Cl 3.32 0.20 -0.43", "Cl -0.04 -2.89 -0.39", "N 1.77 -1.48 -2.63", "N 1.64 1.64 -2.75", "N -4.61 1.66 -2.54", "N -4.50 -1.51 -2.66", "N -1.45 -1.48 -2.91", "N -1.40 1.65 -2.92", "N -2.96 -0.08 -5.08", "N 0.15 0.24 -5.16", "Ta 3.18 0.09 -2.84", "Ta 0.22 3.28 -2.83", "Ta 0.21 -2.94 -2.84", "Ta 1.56 -1.45 -4.89", "Ta -4.38 1.63 -4.93", "Ta -5.98 0.06 -3.00", "Ta -3.05 3.10 -2.99", "Ta -1.25 -1.47 -5.07", "Ta -1.56 1.62 -5.08", "Ta -4.65 -1.44 -4.97", "Ta 1.83 1.62 -4.98", "N 4.79 1.67 -2.88", "N 1.80 4.78 -2.53", "N -1.44 4.76 -2.88", "Ta -3.07 -3.13 -2.97", "N 1.67 -4.59 -2.63"]}, "run_times": ["the ground state of a slab in VASP, in PBEsol and then RPBE and then r²SCAN (101 atoms): 2,818 s on 16 vCPUs (AMD EPYC).", "a core hole of a slab in VASP, in PBEsol and then RPBE and then r²SCAN, 5 runs (101 atoms): 1,890 to 3,481 s each on 16 vCPUs (AMD EPYC, Intel Xeon)."]}